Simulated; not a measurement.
{"step": "HCOOH* → HCO* + OH*", "covered_by": "(Cp)*, 3 in the cell, or 1.7 a nm²", "abbreviations": {"Cp": "cyclopentadienyl, C5H5"}, "face": "Rh(211)", "about": "Part of a network of reactions for the thermal atomic layer deposition of Rh on itself. The slab was cut from the crystal at rev-vdW-DF2's lattice (a = 3.811 Å), and is 8.4 Å thick, with its lowest 50% of atoms held. It has (111) terraces three atoms wide, between (100) steps. In rev-vdW-DF2's tests of this slab with Cl, CO and an adatom, a finer k-mesh than the energies' moved an energy of adsorption by up to 0.02 eV (1.3%), a wider cell (where the site was the same) by 0.006 eV (0.4%), and more held layers by 0.03 eV (1.7%), where the percentages are of those energies' mean size. The clean slab has no moment in rev-vdW-DF2, but r²SCAN+rVV10 has a magnetic state that is 2 meV an atom lower, which isn't used.", "method": "Plane-wave PAW DFT in our DFT code. rev-vdW-DF2 made the structures and vibrations, from starts that learned potentials proposed, and r²SCAN+rVV10, optB88-vdW and RPBE are single points on those structures. optB88-vdW is close kin to rev-vdW-DF2, so their agreement shows little. RPBE has no dispersion, so it binds large fragments too weakly, to the slab and to each other. A star marks what is adsorbed. Energies are electronic, with no zero-point energy unless they say so. PET-MAD ran with D3 dispersion. The slab is Rh120, with its lowest 60 atoms held, in a cell of 1.78 nm² by 25 Å, with a dipole correction. Its k-mesh is 2×2 shifted for structures and 2×2 shifted for energies, which are extrapolated from a Gaussian smearing of 0.2 eV. Each energy had a search for lower electronic states. rev-vdW-DF2's also tested for a magnet, and the other methods have spin only where it found one. In a bond or a structure the slab's atoms are marked (s) and the layer's (l), and z is from the slab's highest atom under the layer alone. Atoms count as bonded within 1.22 times the sum of their covalent radii plus 0.1 Å, and hollows of different stacking aren't told apart. Wavenumbers are with the slab held still, so by the reduced mass the stretch of a bond to one of its atoms is too low, by up to about half where that atom is much the lighter. The layer is held still too, so the stretch of a heavy atom's bond to one of its light atoms can be several times too low. The layer's copies are spectators, and whatever the equation names is added to them. Every structure has that same count, which stay whole on the slab but are arranged anew, and its energy is taken against the layer alone, as its own search arranged it, which needn't be the lowest way. What is added can squeeze the spectators into the rest of a small cell, which can cost more than on a wide face at this coverage. Only a metal atom that is added, bare or in a complex, may bond to spectators, and not if one of its ligands is their like. Any other bond to one counts as another species, and so as another step. Whether such a layer would form, or last at a process's temperature, isn't tested here. Each reactant and product is at its lowest found, in a cell of its own with the whole layer.", "the_layer_alone_in_rev-vdW-DF2": {"copies_by_their_bonds": {"C to 1 Rh (×5)": 3}}, "search": "The learned potential PET-MAD began 18 scans and 40 guesses with the bonds half made, tried tops in 64 further arrangements of the spectators, and refined the lowest. DFT tried 3 of its lowest paths, and a lower one may exist. Moves between sites, of the spectators too, are taken to be faster than the step.", "known_errors": ["Against 15 barriers of small molecules on Ru, Rh, Ir and NiAl, derived from measurements (three are those of functionals that match molecular beams, one of them RPBE), the mean absolute error was 0.41 eV (46% of the mean size) in rev-vdW-DF2, 0.50 (55%) in r²SCAN+rVV10, 0.35 (39%) in optB88-vdW and 0.16 (18%) in RPBE. On average rev-vdW-DF2 put the 7 from the gas 0.56 eV (77%) too low, the 5 splittings on the surface 0.29 eV (31%) too low and the 3 recombinations 0.28 eV (22%) too high. In rev-vdW-DF2, 29 differences between them of over 0.2 eV (0.87 on average) were 58% off, and 86% had the right sign. So rev-vdW-DF2 missed our pass mark (0.2 eV and 25%, with differences under 50% off and 85% right in sign). RPBE met it. Trends between faces are barely tested. No measured case had a halogen, a precursor or a large ligand, or was on Mo or a silicide.", "That check is of clean faces. Among spectators only two values were checked, water's binding among O on Ru and CO's barrier to burning among O on Rh (with 0.44 of a layer, against the measured 0.5), and the mean absolute error was 0.18 eV (20% of the mean size) in rev-vdW-DF2, 0.33 (37%) in r²SCAN+rVV10, 0.18 (21%) in optB88-vdW and 0.27 (30%) in RPBE. These are too few for a pass.", "A lower arrangement may exist. A fragment that is no step's reactant has seldom had such a start.", "Of 161 random states and tops on covered faces, a search twice as long from another seed found one lower by over 0.1 eV for 29 (18%), by 1.12 eV at most, and only a higher one for 25. It found one for 1 of the 2 that had none.", "In 14 random cases with no spin in the narrower cells, VASP's r²SCAN+rVV10 gave the saddles' heights over their two ends within 0.008 eV of this program's on average (1.0% of their mean size), and 0.04 eV at worst."], "outcome": "The top is a saddle that was converged on DFT's forces, with a negative curvature along its mode. DFT relaxations from its two sides gave the structures before and after it. Those could stop at 0.05 eV/Å, so either may be a shelf and no true minimum.", "top_above_the_reactants_eV": {"covered": {"rev-vdW-DF2": 0.63, "r²SCAN+rVV10": 0.57, "optB88-vdW": 0.61, "RPBE": 0.73, "range": "0.16 eV, 25% of their mean size (0.06 eV without RPBE)"}, "clean": {"rev-vdW-DF2": 0.65, "r²SCAN+rVV10": 0.61, "optB88-vdW": 0.64, "RPBE": 0.89}}, "top_above_the_free_molecule_eV": {"covered": {"rev-vdW-DF2": -0.36, "r²SCAN+rVV10": -0.61, "optB88-vdW": -0.42, "RPBE": 0.55, "range": "1.16 eV, 239% of their mean size (0.25 eV without RPBE)", "signs": "differ, but only by RPBE's"}, "clean": {"rev-vdW-DF2": -0.35, "r²SCAN+rVV10": -0.59, "optB88-vdW": -0.39, "RPBE": 0.51}}, "top_above_the_products_eV": {"covered": {"rev-vdW-DF2": 1.15, "r²SCAN+rVV10": 1.22, "optB88-vdW": 1.15, "RPBE": 1.29, "range": "0.14 eV, 12% of their mean size (0.07 eV without RPBE)"}, "clean": {"rev-vdW-DF2": 1.19, "r²SCAN+rVV10": 1.41, "optB88-vdW": 1.08, "RPBE": 0.95}}, "reaction_energy_eV": {"covered": {"rev-vdW-DF2": -0.53, "r²SCAN+rVV10": -0.65, "optB88-vdW": -0.54, "RPBE": -0.57, "range": "0.12 eV, 21% of their mean size (0.12 eV without RPBE)", "signs": "agree"}, "clean": {"rev-vdW-DF2": -0.54, "r²SCAN+rVV10": -0.8, "optB88-vdW": -0.45, "RPBE": -0.06}}, "rise_of_the_top_from_the_clean_face_eV": {"rev-vdW-DF2": -0.01, "r²SCAN+rVV10": -0.03, "optB88-vdW": -0.03, "RPBE": 0.04, "range": "0.07 eV, of values near zero (0.02 eV without RPBE)", "signs": "too near zero to tell"}, "rates": {"about": "By transition-state theory, at kT/h over the highest in free energy of the top and the two sides, with no tunnelling, diffusion or count of equivalent paths. Where two fragments meet, a constant is per site, and is to be multiplied by both coverages. The adsorbate's atoms vibrate harmonically on a rigid slab, with imaginary modes and those under 50 cm⁻¹ raised to that, which understates the entropy of what is loosely bound. They leave out the layer's own vibrations and the entropy of its arrangements.", "°C": [200, 300, 400], "forward": {"rev-vdW-DF2_zero_point_change_to_the_top_eV": -0.06, "rev-vdW-DF2_prefactor_over_the_top_at_300_°C_per_s": "7.4e+11", "log10_rate_constant_per_s": {"rev-vdW-DF2": [5.8, 6.9, 7.7], "r²SCAN+rVV10": [6.4, 7.4, 8.1], "optB88-vdW": [5.9, 7.0, 7.7], "RPBE": [4.7, 6.0, 6.9], "range": [1.7, 1.4, 1.2], "range_without_RPBE": [0.6, 0.5, 0.4]}}, "backward": {"rev-vdW-DF2_zero_point_change_to_the_top_eV": 0.01, "rev-vdW-DF2_prefactor_over_the_top_at_300_°C_per_s": "1.1e+12", "log10_rate_constant_per_s": {"rev-vdW-DF2": [-0.4, 1.8, 3.3], "r²SCAN+rVV10": [-1.1, 1.2, 2.8], "optB88-vdW": [-0.4, 1.8, 3.3], "RPBE": [-1.9, 0.6, 2.3], "range": [1.5, 1.2, 1.0], "range_without_RPBE": [0.7, 0.6, 0.5]}}, "from_the_gas": {"about": "Of an ideal gas that is trapped at every collision, and then either leaves or takes this step, on 15 sites a nm². It assumes a free way to where the path begins, which may be a ready hole in the layer, so the real chance may be orders of magnitude lower.", "collisions_per_site_and_s_at_10_Pa": [12000.0, 11000.0, 10000.0], "log10_chance_per_collision_if_the_way_in_is_free": {"rev-vdW-DF2": [-0.7, -1.3, -1.7], "r²SCAN+rVV10": [0.0, 0.0, -0.2], "optB88-vdW": [-0.3, -0.8, -1.2], "RPBE": [-10.3, -9.3, -8.5], "range": [10.3, 9.3, 8.3], "range_without_RPBE": [0.7, 1.3, 1.5]}}}, "in_rev-vdW-DF2": {"apart": {"HCOOH*": "O to 1 Rh", "HCO*": "C to 1 Rh; O to 1 Rh", "OH*": "O to 2 Rh"}, "along_the_path": {"before": {"eV_against_the_top_on_the_structures_mesh": -0.22, "parting_C2–O4_Å": 1.49, "bonded": "O to 1 Rh (×2); C to 1 Rh"}, "top": {"eV_against_the_top_on_the_structures_mesh": 0.0, "parting_C2–O4_Å": 1.98, "bonded": "O to 1 Rh (×2); C to 1 Rh"}, "after": {"eV_against_the_top_on_the_structures_mesh": -0.87, "parting_C2–O4_Å": 3.83, "bonded": "O to 1 Rh; C to 1 Rh; O to 2 Rh"}}, "at_the_top": {"bonds_to_the_slab_Å": {"O1–Rh(s)": [2.14], "C2–Rh(s)": [2.0], "O4–Rh(s)": [2.05]}, "own_bonds_Å": {"O1–C2": 1.27, "C2–H3": 1.11, "O4–H5": 0.98}, "bader_charge_e": -0.65, "bader_charges_e": {"O1": -1.08, "C2": 0.78, "H3": 0.08, "O4": -0.95, "H5": 0.53}, "work_function_eV": {"the_layer_alone": 4.18, "with_it": 4.17}, "wavenumbers_cm-1": "285i 117 145 204 332 383 416 526 671 736 872 1137 1313 2912 3605", "to_the_nearest_spectators_Å": ["O1–H(l) 2.26", "H3–H(l) 3.24", "O1–H(l) 4.77"], "structure_Å": "O1 0.00 0.00 1.78; C2 -0.59 -1.06 1.40; H3 -1.33 -1.54 2.06; O4 0.80 -2.41 1.83; H5 1.32 -1.84 2.43; Rh(s) 1.05 0.49 -0.02; Rh(s) -0.80 -1.30 -0.58; Rh(s) 1.62 -2.22 -0.05; H(l) -0.97 2.03 2.05; H(l) -3.99 -3.31 2.57; H(l) 4.62 1.16 1.70"}}, "notes": ["Some of the clean face's values are from a cell of another width."], "doubts": ["The barrier to getting through the layer from the gas has no estimate here, and may be what limits this step."], "run_times": ["a search for a fragment's layers with the learned potential PET-MAD (220 atoms): 8,551 s on 16 vCPUs (AMD EPYC).", "anneals by molecular dynamics, and relaxations with a learned potential, and not DFT (150 atoms): 144 s on one shared H100.", "relaxations with a learned potential, and not DFT (150 atoms): 2 s on one shared H100.", "rev-vdW-DF2 relaxation of a slab in our DFT code, 5 runs (150 atoms): 337 to 1,028 s each on 16 vCPUs (AMD EPYC).", "rev-vdW-DF2 single point on a slab in our DFT code, with a search for lower electronic states, 4 runs (150 to 155 atoms): 117 to 687 s each on 16 vCPUs (AMD EPYC, Intel Xeon).", "a search for a fragment's poses with the learned potential PET-MAD (125 atoms): 779 s on 16 vCPUs (AMD EPYC).", "a search for a step's saddles with the learned potential PET-MAD, 2 runs (125 to 155 atoms): 1,231 to 1,691 s each on 16 vCPUs (AMD EPYC).", "a search for a fragment's poses among spectators with the learned potential PET-MAD (155 atoms): 461 s on 16 vCPUs (AMD EPYC).", "rev-vdW-DF2 search for a saddle and its ends in our DFT code, with the learned potential PET-MAD choosing the steps (155 atoms): 2,414 s on 16 vCPUs (AMD EPYC).", "r²SCAN+rVV10 single point on a slab in our DFT code, with a search for lower electronic states, 2 runs (150 to 155 atoms): 335 to 494 s each on 16 vCPUs (AMD EPYC, Intel Xeon).", "optB88-vdW single point on a slab in our DFT code, with a search for lower electronic states, 2 runs (150 to 155 atoms): 102 to 198 s each on 16 vCPUs (AMD EPYC, Intel Xeon).", "RPBE single point on a slab in our DFT code, with a search for lower electronic states, 2 runs (150 to 155 atoms): 78 to 122 s each on 16 vCPUs (AMD EPYC, Intel Xeon).", "rev-vdW-DF2 force constants of an adsorbate by finite differences in our DFT code (155 atoms): 1,750 s on 16 vCPUs (Intel Xeon)."]}